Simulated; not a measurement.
{"formula": "MgNi3C", "space_group": "Pm-3m", "property": "sound speeds, the Debye temperature, and rough estimates of the thermal conductivity", "method": {"name": "Christoffel's equation for sound, starting from the crystal as relaxed in PBE+D3", "program": "dft", "run_in": "PBE+D3", "by_quantity": ["Debye temperature, longitudinal speed of sound, transverse speed of sound: PBE+D3, from the elastic constants"], "in_general": "The elastic constants, from strained cells in the ground state's own method, give the speeds and the Debye temperature. Cahill's model gives the conductivity of a glass, and Slack's formula a rough one for the crystal, with no scattering calculated and the anharmonicity guessed from Poisson's ratio. In our test on 51 measured crystals, with r²SCAN's elastic constants, Slack's was typically off by a factor of 2.6, either way. The ground state's own program gives the stresses. Our own scripts fit the elastic constants to them, and apply the published formulas."}, "structure": {"cell": {"a": 3.778}, "sites": [["Mg", "1a", 0, 0, 0], ["Ni", "3c", 0, 0.5, 0.5], ["C", "1b", 0.5, 0.5, 0.5]], "relaxed_in": "PBE+D3", "starting_structure": "a calculated one from the Materials Project"}, "values": {"longitudinal_sound_speed_of_a_polycrystal_in_km/s": 6.42, "shear_sound_speed_of_a_polycrystal_in_km/s": 3.05, "Debye_mean_of_the_sound_speeds_in_km/s": 3.33, "highest_sound_speed_in_any_direction_in_km/s": 7.27, "lowest_sound_speed_in_any_direction_in_km/s": 2.4, "acoustic_impedance_of_a_polycrystal_in_MRayl": 42.0, "Debye_temperature_from_the_elastic_constants_in_K": 448, "least_lattice_thermal_conductivity_at_300_K_by_Cahill's_model_in_W/(m_K)": 1.18, "lattice_thermal_conductivity_at_300_K_by_Slack's_formula_in_W/(m_K)": null}, "notes_on_the_results": {"notes": ["Sound, from the elastic constants by the DFT code's PBE+D3: in a polycrystal 6.42 km/s lengthwise and 3.05 in shear, from a bulk modulus of 189 GPa, a shear modulus of 60.8 GPa and a density of 6.54 g/cm³. Its acoustic impedance is 42.0 MRayl.", "The three waves' speeds in km/s are 7.27, 2.40 and 2.40 along a. Over all directions they range from 2.40 to 7.27.", "Debye temperature: 448 K, from a mean speed of 3.33 km/s, which is over the single crystal's directions and weights the slowest waves most.", "Cahill's model gives 1.18 W/(m K) at 300 K for the conductivity that its lattice would have as a glass, which is roughly the least that it could have.", "In PBE+D3 it is a metal, whose electrons carry and scatter heat, so Slack's estimate is left out."]}, "run_times": {"this_calculation": ["PBE+D3 relaxation in a fixed cell for the elastic constants, 2 runs (5 atoms, 18×18×18 k-mesh, 1 step): 7 s each on 16 vCPUs (AMD EPYC)."]}}